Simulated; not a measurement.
{"formula": "Zr3MnRh2", "space_group": "P4/mmm", "property": "plasma frequency and Fermi velocity", "method": {"name": "r²SCAN", "program": "The DFT code and BoltzTraP2 26.3.1", "known_error": "In our tests on 28 metals, its plasma frequencies missed the measured ones by 13% in the median and were mostly too high, most of all in the magnets Fe and FeSn, at 1.7 and 2.6 times the measured."}, "notes": ["BoltzTraP2 interpolated the bands from 1617 irreducible k-points. The sums over the Fermi surface are at 300 K, without spin–orbit coupling. The plasma frequency is Drude's, unscreened. All electrons are taken to have one mean free path λ, which isn't calculated. Correlations that make electrons heavier are left out.", "These are the figures of the magnetic order that is given, and can change much with that order.", "The remaining notes are on the crystal's structure and ground state.", "r²SCAN can give a metal moments that are too large, or that the real one lacks, and can choose the wrong order."], "structure": {"cell": {"a": 3.269, "c": 10.107}, "sites": [["Zr", "1a", 0, 0, 0], ["Zr", "2g", 0, 0, 0.3269], ["Mn", "1d", 0.5, 0.5, 0.5], ["Rh", "2h", 0.5, 0.5, 0.1566]], "relaxed_in": "r²SCAN", "starting_structure": "a calculated one from the Alexandria database"}, "values": {"plasma_frequency_eV": 4.07, "rms_fermi_velocity_1e5_m_per_s": 3.98, "resistivity_times_mean_free_path_1e-16_ohm_m2": 12.6, "lowest_plasma_frequency_eV": 1.62, "highest_plasma_frequency_eV": 4.85, "resistivity_times_mean_free_path_along_best_axis_1e-16_ohm_m2": 9.07, "resistivity_times_mean_free_path_along_worst_axis_1e-16_ohm_m2": 59.6}, "ground_state": {"method": "r²SCAN", "program": "dft", "energy_above_hull_meV_per_atom": 59, "magnetic_order": "antiferromagnetic"}, "notes_on_the_results": {"notes": ["The plasma frequency is 4.85 eV in the ab plane and 1.62 along c, with a root mean square of 4.07. On their own k-mesh, these sums have 0.72 states per eV and atom at the Fermi level.", "The resistivity times λ is 9.07 × 10⁻¹⁶ Ω m² in the ab plane and 59.6 along c, with a harmonic mean of 12.6."]}, "run_times": {"this_property": ["r²SCAN single point with band energies, 13 runs (12 atoms, 484 k-points, spin-polarised): from 23 s (bands at 56 k-points) to 56 s (bands at 320 k-points) on 16 vCPUs (AMD EPYC), summing to 8.9 min.", "BoltzTraP2, band interpolation and Boltzmann transport, 5 runs (12 atoms, 22 bands): from 6 s (56 irreducible k-points) to 25 s (1,617 irreducible k-points) on 4 vCPUs, summing to 54 s.", "Together these used 2.4 vCPU-hours."]}}